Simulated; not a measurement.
{"formula": "EuBiW2O9", "space_group": "Pnma", "property": "orbital make-up of the electronic states", "method": {"name": "r²SCAN, with Löwdin's projections of the states", "program": "our DFT code", "known_error": "In our tests on 61 crystals, our DFT code and VASP agreed within 0.05 eV on a centre and 1 point on a share nine times in ten, but another choice of orbitals often changes a share by 10 to 60% of itself, and typically moves a centre by 0.1 eV, or by 0.3 for an early metal's d and 0.7 for a metal's p."}, "notes": ["Our DFT code projects the states on free atoms' orbitals, made orthogonal by Löwdin's method, and our own script averages over energy, so counts and shares are approximate.", "A shell's centre is the mean energy of the middle 80% of its filled states, over all its element's atoms, and its marks are the means around their 10% and 90% points. Its count includes its share of the bonds, so a formally empty shell has one too.", "What a shell has below the lowest energy that is counted, as in the 2s bands of N, O and F, is left out, so its count can be short.", "Energies are from the valence-band top, and states are counted down to −12 eV, or −17 for Bi 6s. A shell may have gaps between its marks, so its centre is a mean and needn't be a level. Weight in a distant band can pull a mark far out, and the centre too.", "The shares of the highest filled and the lowest empty state are means over any states that are degenerate with them. Those within 0.3 eV can differ, since a flatter band nearby can outweigh that state.", "The rest of the states lies in shells that aren't named, such as most elements' outer s, or in no orbital, as between the atoms. Most metals' empty p shells aren't projected on, so their neighbours' counts and shares take in part of that weight.", "The d shell of Eu is wide enough to take in part of the neighbours' states, so its weight in the filled states can be too high.", "These states are calculated without spin–orbit coupling, which would split Bi 6p, Eu 4f and W 5d.", "The remaining notes are on the crystal's structure and ground state.", "r²SCAN puts Eu's filled 4f levels too high, which narrows the gap of a compound of divalent Eu or closes it, and its volume can be 5% too small. It also binds trivalent Eu too weakly, by about 0.6 eV for each Eu atom beyond its usual error, in our test against measurement.", "Beside the open 4f shell of trivalent Ce, Eu or Yb, the gap in r²SCAN usually opens at the 4f levels, and was 4 to 8 times too narrow in our tests on five oxides.", "r²SCAN can choose the wrong magnetic order, or give one to a crystal that really has none."], "caution": "The crystal's structure or ground state is in some doubt; see the notes after the results.", "structure": {"cell": {"a": 32.385, "b": 5.664, "c": 3.994}, "sites": [["Eu", "4c", 0.1671, 0.25, 0.2326], ["Bi", "4c", 0.0274, 0.25, 0.8008], ["W", "4c", 0.2942, 0.25, 0.2965], ["W", "4c", 0.4217, 0.25, 0.7946], ["O", "4c", 0.2404, 0.25, 0.2243], ["O", "4c", 0.298, 0.25, 0.7424], ["O", "4c", 0.4275, 0.25, 0.2406], ["O", "8d", 0.0284, 0.5225, 0.234], ["O", "8d", 0.1117, 0.5036, 0.2334], ["O", "8d", 0.1784, 0.0243, 0.729]], "relaxed_in": "r²SCAN", "starting_structure": "a measured one from the Crystallography Open Database"}, "values": {"filled_shells": {"Eu 5d": {"electrons_per_atom": 1.1, "centre_eV": -3.51, "lower_mark_eV": -5.1, "upper_mark_eV": -1.5}, "Eu 4f": {"electrons_per_atom": 6.2, "centre_eV": -1.18, "lower_mark_eV": -2.0, "upper_mark_eV": -0.5}, "Bi 6s": {"electrons_per_atom": 1.8, "centre_eV": -7.89, "lower_mark_eV": -9.7, "upper_mark_eV": -1.1}, "Bi 6p": {"electrons_per_atom": 1.3, "centre_eV": -3.0, "lower_mark_eV": -5.0, "upper_mark_eV": -0.8}, "W 5d": {"electrons_per_atom": 3.1, "centre_eV": -4.28, "lower_mark_eV": -5.5, "upper_mark_eV": -2.6}, "O 2p": {"electrons_per_atom": 4.8, "centre_eV": -2.56, "lower_mark_eV": -4.9, "upper_mark_eV": -0.7}}, "shares_within_0.3_eV_of_the_valence_band_top_percent": {"O 2p": 84, "Bi 6s": 8, "Bi 6p": 5, "Eu 4f": 2, "the rest": 2}, "shares_within_0.3_eV_of_the_conduction_band_bottom_percent": {"Eu 4f": 87, "O 2p": 10, "W 5d": 1, "Eu 5d": 1, "the rest": 2}, "shares_of_the_highest_filled_state_percent": {"O 2p": 86, "Bi 6s": 9, "Bi 6p": 3, "the rest": 1}, "shares_of_the_lowest_empty_state_percent": {"Eu 4f": 91, "O 2p": 5, "W 5d": 1, "the rest": 2}, "other_spins_edge_below_the_valence_band_top_eV": 0.01, "other_spins_edge_above_the_conduction_band_bottom_eV": 3.02, "top_and_bottom_have_opposite_spins": false}, "ground_state": {"method": "r²SCAN", "program": "our DFT code", "energy_above_hull_meV_per_atom": 0, "magnetic_order": "ferromagnetic", "kind_of_order_is_decided_in_this_method": false}, "notes_on_the_results": {"notes": ["The remaining notes are on the crystal's structure and ground state.", "Its Eu has a moment of about 6 μB, which marks it as trivalent, or nearly so. The real trivalent ion has no moment in its ground state, since its orbital moment, which is left out here, cancels its spin. r²SCAN also puts its one empty majority-spin 4f level at or just above the Fermi level, which closes any real gap or makes it far too narrow.", "The magnetic order is undecided, since the lowest states are too close to rank with confidence.", "The ground state's band edges weren't searched for again with spin–orbit coupling, so its gap with that may be too wide."]}, "run_times": {"this_property": ["Our DFT code, r²SCAN single point with density of states (52 atoms, 120 k-points, 420-point k-mesh for the density of states, spin-polarised): 15 min on 16 vCPUs (Intel Xeon)."]}}